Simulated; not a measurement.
{"formula": "VBr2", "space_group": "P-3m1", "property": "lattice thermal conductivity", "of": {"temperature_K": 300}, "method": {"name": "the phonons' Boltzmann equation with three-phonon, four-phonon and isotope scattering but none by spins, and wave-like tunnelling between branches, on forces from r²SCAN+U+rVV10", "program": "The DFT code, phono3py 4.13 and FourPhonon 1.3, with our own scripts for the force constants", "known_error": "In our test of r²SCAN+rVV10 near 300 K on 14 crystals of layers or chains, and none of molecules, it was typically a factor of 1.4 from the measured value, and mostly too high. None of those was a metal or a magnet, or held hydrogen."}, "notes": ["The conductivity is a mean over directions, for the perfect lattice as it is at 0 K, whether or not that survives to this temperature.", "The force constants were fitted to the forces in 48 randomly displaced supercells, with Born charges found by perturbation theory with PBEsol+U, on the crystal as relaxed in that, with a U of 2.4 eV on V.", "Across weak bonds the value is the least sure: in three layered crystals, other random supercells moved it by 11 to 24%, and the ratio of the best direction to the worst by up to 37%.", "The strongest bonds set the cubic forces' share, which says little of a loosely held atom.", "The carriers' medians are weighted by the heat that each mode carries, and that of the free path needn't be the product of the other two. These medians follow whichever modes still carry the heat, so more scattering can raise them.", "The carriers' speed along a direction is only its part that way, and the figures that name no direction are of the mean.", "Branches are counted from the lowest at each wavevector.", "The phonons' mesh has 5,733 wavevectors, and a listed mode's share of the heat is that of all its equivalent wavevectors together. The modes nearest Γ also stand for the longer waves that the mesh misses, so their shares, and those of the lowest frequencies, depend on the mesh.", "The grains' walls are taken to scatter every phonon. The values by axis within one grain include tunnelling.", "The heat capacity and the diffusivity too are the vibrations' alone.", "Wavevectors q are in the reciprocal axes of the conventional cell.", "The remaining notes are on the crystal's structure and ground state.", "A non-collinear magnetic order, of which none was calculated, may be lower.", "In our tests on five chlorides and bromides, the gap in r²SCAN with a U was up to 1.5 eV too narrow.", "r²SCAN+U+rVV10 can choose the wrong magnetic order, or give one to a crystal that really has none."], "caution": "Some of these results are doubtful; see the notes after them.", "structure": {"cell": {"a": 3.775, "c": 6.22}, "sites": [["V", "1a", 0, 0, 0], ["Br", "2d", "1/3", "2/3", 0.2415]], "relaxed_in": "r²SCAN+U+rVV10 (U = 1 eV on V)", "starting_structure": "a calculated one from the Materials Project"}, "values": {"conductivity_W_per_m_K": 9.6, "conductivity_by_axis_W_per_m_K": {"a": 14, "b": 14, "c": 1.3}, "isotopically_pure_conductivity_W_per_m_K": 9.8, "conductivity_in_100_nm_grains_W_per_m_K": 6.7, "conductivity_by_axis_within_one_100_nm_grain_W_per_m_K": {"a": 9.7, "b": 9.7, "c": 0.82}, "frequency_below_which_heat_is_carried_in_100_nm_grains_cm-1": {"50%": 65, "90%": 109}, "percent_of_heat_by_the_lowest_three_branches_in_100_nm_grains": 92, "lattice_thermal_diffusivity_mm2_per_s": 6.3, "isochoric_heat_capacity_MJ_per_m3_K": 1.54, "heat_carriers": {"median_free_path_nm": 38, "median_speed_km_per_s": 2.1, "median_lifetime_ps": 15, "percent_of_heat_capacity_that_carries_half_the_heat": 6.3}, "heat_carriers_along_the_best_direction": {"median_speed_km_per_s": 1.7, "median_lifetime_ps": 15, "percent_of_heat_capacity_that_carries_half_the_heat": 4.0}, "heat_carriers_along_the_worst_direction": {"median_speed_km_per_s": 1.1, "median_lifetime_ps": 26, "percent_of_heat_capacity_that_carries_half_the_heat": 0.48}, "frequency_below_which_heat_is_carried_cm-1": {"50%": 61, "90%": 102}, "percent_of_heat_by_frequency_cm-1": {"0 to 20": 8, "20 to 40": 16, "40 to 60": 23, "60 to 80": 25, "80 to 100": 15, "100 to 120": 6, "120 to 140": 3, "over 140": 3}, "percent_of_heat_by_branch": {"1": 28, "2": 35, "3": 31, "4": 1, "5": 2, "6": 0, "7 to 9": 2}, "modes_that_carry_the_most_heat": [{"branch": 3, "at": "q = (1/21, 0, 0)", "equivalent_wavevectors": 6, "frequency_cm-1": 19, "speed_km_per_s": 3.8, "lifetime_ps": 84, "percent_of_heat": 1.6}, {"branch": 3, "at": "q = (1/21, 0, 1/13)", "equivalent_wavevectors": 6, "frequency_cm-1": 19, "speed_km_per_s": 3.6, "lifetime_ps": 110, "percent_of_heat": 1.5}, {"branch": 2, "at": "q = (0, 1/21, 1/13)", "equivalent_wavevectors": 6, "frequency_cm-1": 12, "speed_km_per_s": 2.2, "lifetime_ps": 170, "percent_of_heat": 0.9}, {"branch": 2, "at": "q = (1/21, 0, 0)", "equivalent_wavevectors": 6, "frequency_cm-1": 12, "speed_km_per_s": 2.4, "lifetime_ps": 120, "percent_of_heat": 0.9}, {"branch": 3, "at": "q = (1/21, 1/21, 1/13)", "equivalent_wavevectors": 12, "frequency_cm-1": 32, "speed_km_per_s": 3.6, "lifetime_ps": 34, "percent_of_heat": 0.8}, {"branch": 3, "at": "q = (0, 1/21, 1/13)", "equivalent_wavevectors": 6, "frequency_cm-1": 20, "speed_km_per_s": 3.6, "lifetime_ps": 39, "percent_of_heat": 0.6}, {"branch": 3, "at": "q = (1/21, 1/21, 2/13)", "equivalent_wavevectors": 12, "frequency_cm-1": 34, "speed_km_per_s": 3.4, "lifetime_ps": 30, "percent_of_heat": 0.6}, {"branch": 3, "at": "q = (0, 0, 1/13)", "equivalent_wavevectors": 2, "frequency_cm-1": 10, "speed_km_per_s": 2.4, "lifetime_ps": 240, "percent_of_heat": 0.5}], "heat_capacity_weighted_anharmonic_linewidth_percent_of_frequency": 0.72, "cubic_forces_at_classical_thermal_displacements_percent_of_harmonic": 20, "four_phonon_percent_of_heat_carrying_phonons_scattering": 14, "tunnelling_percent_of_conductivity": 0}, "ground_state": {"method": "r²SCAN+U+rVV10", "program": "dft", "energy_above_hull_meV_per_atom": 0, "magnetic_order": "antiferromagnetic"}, "notes_on_the_results": {"notes": ["The forces are those of the antiferromagnetic state that was calculated, at 0 K. Its spins then have less symmetry than the crystal, so the fit averages the force constants over their domains, and misses the harmonic forces by 3.9%. Heat that the spins carry is left out, and so is their scattering of phonons. That scattering would lower the lattice's part, above all where the spins are disordered. In our test at 300 K, MnF₂, MnO and MnTe, and NiO and Fe₂O₃ with a U, came out at 0.7 to 1.4 times their measured conductivities, but Cr₂O₃ at 3.4 times.", "The conductivity would be 25% higher without four-phonon scattering, and 15% lower in the relaxation-time approximation.", "Our own correction for the longest sound waves, which phono3py's mesh samples poorly, gives 3% of the conductivity.", "By the fitted force constants, the lowest optical mode at Γ is 122 cm⁻¹, moving the atoms mostly perpendicular to c, with 100% of its kinetic energy on Br; and the lowest mode of the waves that double the cell, at A, is 22 cm⁻¹, moving the atoms mostly perpendicular to c, with 75% of its kinetic energy on Br and 25% on V. Under 40 cm⁻¹ the fit can be off by tens of cm⁻¹, and can hide a weak instability. A mode can be low because its atoms are heavy, so these shares needn't show which atom is held most loosely.", "A separate calculation of its harmonic spectrum, by frozen waves, found no imaginary mode at its own wavevectors.", "The remaining notes are on the crystal's structure and ground state.", "In its magnetic order, a distortion strains the crystal by up to 0.5% and shifts atoms by up to 0.03 Å, which is averaged out in the structure that is given."]}, "run_times": {"this_property": ["Drawing of randomly displaced supercells: 1 s on 4 vCPUs (AMD EPYC).", "r²SCAN+U+rVV10 single point, 50 runs (spin-polarised): from 10 s (36 atoms, 4 k-points) to 38 s (60 atoms, 2×2×2 k-mesh) on 16 vCPUs (AMD EPYC), summing to 16 min.", "r²SCAN+U+rVV10 single point, 2 runs (36 atoms, 2 k-points, spin-polarised): 22 to 24 s each on 4 vCPUs (AMD EPYC).", "PBEsol+U single point (12 atoms, 30 k-points, spin-polarised): 9 s on 4 vCPUs (AMD EPYC).", "PBEsol+U relaxation, 2 runs (12 atoms, spin-polarised): 11 s (30 k-points, 9 steps) and 11 s (120 k-points, 2 steps) on 16 vCPUs (AMD EPYC).", "PBEsol+U single point with band energies, 3 runs (12 atoms, 120 k-points, spin-polarised): from 11 s (bands at 17 k-points) to 15 s (bands at 78 k-points) on 16 vCPUs (AMD EPYC), summing to 38 s.", "PBEsol+U DFPT permittivity and Born charges with their ground state (12 atoms, 48 k-points, further k-points of its own for the field's response, spin-polarised): 22 s on 16 vCPUs (AMD EPYC).", "phono3py and FourPhonon, phonon Boltzmann transport with three-phonon scattering and randomly sampled four-phonon processes, after a fit of force constants to given forces (3 atoms, 5,733 three-phonon q-points): 7.6 min on 16 vCPUs (AMD EPYC).", "Together these used 6.6 vCPU-hours."]}}